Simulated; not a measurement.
{"formula": "IrSi3", "space_group": "P6_3mc", "property": "magnetic order and moments", "units": {"net spin moment": "μB per formula unit"}, "notes": ["A hybrid's magnetic order is among a few collinear orders from r²SCAN's search.", "A ground state's net spin moment is of the spins alone.", "A ground state's magnetic order is among collinear orders.", "The starting structure is a calculated one from the Materials Project, with 8 atoms in the primitive cell.", "Each ground state has the lowest of a few collinear magnetic orders, which needn't be the real crystal's.", "A method without structure_from relaxed the crystal itself. Its time sums all of its runs on this crystal, with any search of magnetic orders. A method with structure_from starts from that ground state, whose runs its time leaves out, and so does one with relaxed_again_from, which then relaxes the crystal by its own method. Runs on elements and free atoms, which many crystals share, are mostly left out too. Machines differ, so like runs' times can differ severalfold. K-points are counted before symmetry."], "calculated": {"the local density approximation": [{"method": "LDA", "program": "our DFT code", "values": {"magnetic order": "none", "net spin moment": 0.0}, "vCPU_hours": 0.21, "longest_run": "Our DFT code, LDA single point (16 atoms, 192 k-points, spin-polarised, light settings): 20 s on 16 vCPUs (Intel Xeon)"}], "GGAs": [{"method": "AM05", "program": "VASP 6.6.1", "values": {"magnetic order": "none", "net spin moment": 0.0}}, {"method": "BLYP", "program": "our DFT code", "values": {"magnetic order": "none", "net spin moment": 0.0}, "vCPU_hours": 0.22, "longest_run": "Our DFT code, BLYP single point (16 atoms, 192 k-points, spin-polarised, light settings): 20 s on 4 vCPUs (AMD EPYC)"}, {"method": "PBE", "program": "our DFT code", "values": {"magnetic order": "none", "net spin moment": 0.0}, "vCPU_hours": 0.15, "longest_run": "Our DFT code, PBE single point (16 atoms, 192 k-points, spin-polarised, light settings): 17 s on 4 vCPUs (AMD EPYC)"}, {"method": "PBEsol", "program": "our DFT code", "values": {"magnetic order": "none", "net spin moment": 0.0}, "vCPU_hours": 0.26, "longest_run": "Our DFT code, PBEsol single point (16 atoms, 192 k-points, spin-polarised, light settings): 32 s on 16 vCPUs (Intel Xeon)"}, {"method": "revPBE", "program": "our DFT code", "values": {"magnetic order": "none", "net spin moment": 0.0}, "vCPU_hours": 0.2, "longest_run": "Our DFT code, revPBE single point (16 atoms, 192 k-points, spin-polarised, light settings): 18 s on 4 vCPUs (AMD EPYC)"}, {"method": "RPBE", "program": "our DFT code", "values": {"magnetic order": "none", "net spin moment": 0.0}, "vCPU_hours": 0.2, "longest_run": "Our DFT code, RPBE single point (16 atoms, 192 k-points, spin-polarised, light settings): 20 s on 4 vCPUs (AMD EPYC)"}], "GGAs with dispersion forces": [{"method": "BEEF-vdW", "program": "VASP 6.6.1", "values": {"magnetic order": "none", "net spin moment": 0.0}}, {"method": "optB86b-vdW", "program": "VASP 6.6.1", "values": {"magnetic order": "none", "net spin moment": 0.0}}, {"method": "optB88-vdW", "program": "VASP 6.6.1", "values": {"magnetic order": "none", "net spin moment": 0.0}}, {"method": "PBE+D3", "program": "our DFT code", "values": {"magnetic order": "none", "net spin moment": 0.0}, "vCPU_hours": 0.16, "longest_run": "Our DFT code, PBE+D3 single point (16 atoms, 192 k-points, spin-polarised, light settings): 17 s on 4 vCPUs (AMD EPYC)"}, {"method": "rev-vdW-DF2", "program": "VASP 6.6.1", "values": {"magnetic order": "none", "net spin moment": 0.0}}, {"method": "revPBE+D3", "program": "our DFT code", "values": {"magnetic order": "none", "net spin moment": 0.0}, "vCPU_hours": 0.16, "longest_run": "Our DFT code, revPBE+D3 single point (16 atoms, 192 k-points, spin-polarised, light settings): 16 s on 4 vCPUs (AMD EPYC)"}, {"method": "rVV10", "program": "VASP 6.6.1", "values": {"magnetic order": "none", "net spin moment": 0.0}}, {"method": "vdW-DF-cx", "program": "VASP 6.6.1", "values": {"magnetic order": "none", "net spin moment": 0.0}}, {"method": "vdW-DF2", "program": "VASP 6.6.1", "values": {"magnetic order": "none", "net spin moment": 0.0}}, {"method": "vdW-DF3-opt2", "program": "VASP 6.6.1", "values": {"magnetic order": "none", "net spin moment": 0.0}}], "meta-GGAs": [{"method": "LAK", "program": "VASP 6.6.1", "values": {"magnetic order": "none", "net spin moment": 0.0}}, {"method": "MS2", "program": "VASP 6.6.1", "values": {"magnetic order": "none", "net spin moment": 0.0}}, {"method": "OFR2", "program": "VASP 6.6.1", "values": {"magnetic order": "none", "net spin moment": 0.0}}, {"method": "revTPSS", "program": "VASP 6.6.1", "values": {"magnetic order": "none", "net spin moment": 0.0}}, {"method": "r²SCAN", "program": "our DFT code", "values": {"magnetic order": "none", "net spin moment": 0.0}, "vCPU_hours": 0.36, "longest_run": "Our DFT code, r²SCAN single point (16 atoms, 192 k-points, spin-polarised, light settings): 15 s on 16 vCPUs (Intel Xeon)"}, {"method": "r²SCAN", "program": "VASP 6.6.1", "values": {"magnetic order": "none", "net spin moment": 0.0}}, {"method": "r²SCAN+D3", "program": "our DFT code", "values": {"magnetic order": "none", "net spin moment": 0.0}, "vCPU_hours": 0.31, "longest_run": "Our DFT code, r²SCAN+D3 single point with band energies (8 atoms, 567 k-points, bands at 162 k-points): 14 s on 4 vCPUs (AMD EPYC)"}, {"method": "r²SCAN+D4", "program": "our DFT code", "values": {"magnetic order": "none", "net spin moment": 0.0}, "vCPU_hours": 0.43, "longest_run": "Our DFT code, r²SCAN+D4 single point (16 atoms, 192 k-points, spin-polarised, light settings): 39 s on 16 vCPUs (Intel Xeon)"}, {"method": "r²SCAN+rVV10", "program": "our DFT code", "values": {"magnetic order": "none", "net spin moment": 0.0}, "vCPU_hours": 0.38, "longest_run": "Our DFT code, r²SCAN+rVV10 relaxation (8 atoms, 384 k-points, 6 steps): 15 s on 16 vCPUs (Intel Xeon)"}, {"method": "SCAN", "program": "VASP 6.6.1", "values": {"magnetic order": "none", "net spin moment": 0.0}}], "hybrid functionals": [{"method": "B3LYP", "program": "our DFT code", "values": {"magnetic order": "none", "net spin moment": 0.0}, "vCPU_hours": 1.6, "longest_run": "Our DFT code, B3LYP relaxation (8 atoms, 108 k-points, 7 steps): 1.8 min on 16 vCPUs (AMD EPYC)"}, {"method": "HSE06", "program": "our DFT code", "qualified_as": {"magnetic order": "with moments that are too faint to trust"}, "values": {"magnetic order": "ferromagnetic", "net spin moment": 0.24}, "vCPU_hours": 2.5, "longest_run": "Our DFT code, HSE06 single point (8 atoms, 108 k-points, spin-polarised): 2.2 min on 16 vCPUs (Intel Xeon)"}, {"method": "HSE06+D3", "program": "our DFT code", "values": {"magnetic order": "none", "net spin moment": 0.0}, "vCPU_hours": 4.6, "longest_run": "Our DFT code, HSE06+D3 relaxation (8 atoms, 108 k-points, spin-polarised, 6 steps): 4.2 min on 16 vCPUs (Intel Xeon)"}, {"method": "HSEsol", "program": "our DFT code", "values": {"magnetic order": "none", "net spin moment": 0.0}, "vCPU_hours": 4.7, "longest_run": "Our DFT code, HSEsol relaxation (8 atoms, 108 k-points, spin-polarised, 6 steps): 8.0 min on 16 vCPUs (Intel Xeon)"}, {"method": "PBE0", "program": "our DFT code", "values": {"magnetic order": "none", "net spin moment": 0.0}, "vCPU_hours": 4.0, "longest_run": "Our DFT code, PBE0 relaxation (8 atoms, 108 k-points, spin-polarised, 6 steps): 4.2 min on 16 vCPUs (AMD EPYC)"}, {"method": "r²SCAN0", "program": "our DFT code", "values": {"magnetic order": "none", "net spin moment": 0.0}, "vCPU_hours": 2.3, "longest_run": "Our DFT code, r²SCAN0 relaxation (8 atoms, 108 k-points, 7 steps): 3.8 min on 16 vCPUs (Intel Xeon)"}, {"method": "r²SCANh", "program": "our DFT code", "qualified_as": {"magnetic order": "with moments that are too faint to trust"}, "values": {"magnetic order": "ferromagnetic", "net spin moment": 0.37}, "vCPU_hours": 3.3, "longest_run": "Our DFT code, r²SCANh relaxation (8 atoms, 108 k-points, spin-polarised, 5 steps): 5.4 min on 16 vCPUs (Intel Xeon)"}]}}